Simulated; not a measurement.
{"formula": "Cs2SnCl6", "space_group": "Fm-3m", "property": "band gap", "method": {"name": "HSE06, without phonons or spin–orbit coupling, but for the values that name the coupling", "program": "dft", "known_error": "In our tests on 31 oxides and halides of Zn, Cd, Ga, In, Ge, Sn or Sb, HSE06's gap was nearly always narrower than the measured one, by 0.55 eV on average."}, "notes": ["The change that spin–orbit coupling makes to the gap is from HSE06 made self-consistent with it."], "structure": {"cell": {"a": 10.284}, "sites": [["Cs", "8c", 0.25, 0.25, 0.25], ["Sn", "4a", 0, 0, 0], ["Cl", "24e", 0.2384, 0, 0]], "relaxed_in": "r²SCAN+rVV10", "starting_structure": "a measured one from the Crystallography Open Database"}, "values": {"band_gap_eV": 3.94, "gap_type": "direct", "valence_top_at": "Γ", "conduction_bottom_at": "Γ", "least_direct_gap_eV": 3.94, "band_gap_with_spin_orbit_eV": 3.92, "least_direct_gap_with_spin_orbit_eV": 3.92}, "measured": ["The measured optical gap is 4.89 eV, from a direct-gap Tauc plot, at an unstated temperature, by diffuse reflectance, on a powder, taken here to be of the form with space group Fm-3m (Karim et al., Chemistry of Materials, 2019).", "Another published value of the optical gap is about 4.53 eV, from a Tauc plot for direct transitions, at an unstated temperature, by diffuse reflectance, on a powder, taken here to be of the form with space group Fm-3m (Zhang, thesis, 2023).", "A measured optical gap includes the effect of vibrations, which usually narrow it, by as much as 1 eV in the widest gaps. The exciton's binding lowers it too, and only some calculations include that. It can lie above a calculated one where the gap is indirect or forbidden, or where it is read from a Tauc plot, which depends on the kind of transition that is assumed.", "Measured: band gap 3.9 eV (vacancy-ordered double perovskite).", "Measured: optical gap 4.89 eV (powder, diffuse reflectance).", "Measured: optical gap 4.4 eV (cubic vacancy-ordered perovskite, powder, optical absorption).", "Measured: optical gap 3.97 eV (cubic vacancy-ordered double perovskite, powder, UV-visible reflectance/absorption)."], "ground_state": {"method": "r²SCAN+rVV10", "program": "dft", "energy_above_hull_meV_per_atom": 0, "band_gap_eV": 3.06, "band_gap_with_spin_orbit_eV": 3.04, "magnetic_order": "none"}, "run_times": {"this_property": ["HSE06 single point with band energies (9 atoms, 3×3×3 k-mesh, bands at 3 k-points): 12 s on 16 vCPUs (AMD EPYC).", "HSE06 single point (9 atoms, 16 k-points): 8 s on 16 vCPUs (AMD EPYC).", "HSE06+SOC single point (9 atoms, 16 k-points): 31 s on 16 vCPUs (AMD EPYC).", "Together these used 14 vCPU-minutes."]}}